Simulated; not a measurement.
{"formula": "ZnIn2S4", "space_group": "P-3m1", "property": "surface energy and band edges", "of": {"face": "(0 0 0 1)", "termination": "S, with In at 1.13 Å beneath it as cut"}, "method": {"name": "r²SCAN+rVV10 on a slab, with HSE06 for the band edges that are marked so", "program": "dft", "known_error": "In our tests on ten faces, ionisation energies were on average 0.4 eV off in HSE06 and 0.8 in r²SCAN, and up to 1.1 and 1.7 too low (MgO), and seven faces' affinities 0.3 and 0.4 eV off on average, and up to 0.9 and 1.2; the surface energy is untested."}, "notes": ["Layers, chains or molecules can stay where the learned potential left them, with forces under the limit, so the outer atoms' moves are unsure.", "The cut breaks no bond between nearest neighbours.", "The slab is bare and stoichiometric. A learned potential (PET-OMat) chose its cut and starting positions, from which r²SCAN+rVV10 relaxed it, with its middle held. A reconstruction may have been missed."], "caution": "The crystal's structure or ground state is in some doubt; see the notes after the results.", "structure": {"cell": {"a": 3.883, "c": 24.777}, "sites": [["Zn", "2d", "1/3", "2/3", 0.0421], ["In", "2c", 0, 0, 0.2316], ["In", "2d", "1/3", "2/3", 0.6068], ["S", "2d", "1/3", "2/3", 0.1836], ["S", "2d", "1/3", "2/3", 0.4388], ["S", "2d", "1/3", "2/3", 0.703], ["S", "2d", "1/3", "2/3", 0.9384]], "relaxed_in": "r²SCAN+rVV10", "starting_structure": "a calculated one from the Materials Project", "slab": {"atoms": 28, "thickness_A": 49.6, "surface_cell": {"a": 3.88, "b": 3.88, "gamma": 120.0}}}, "values": {"surface_energy_J_per_m2": 0.13, "cleavage_energy_meV_per_A2": 16.6, "ionisation_energy_eV": 4.94, "electron_affinity_eV": 4.42, "ionisation_energy_hse06_eV": 5.23, "electron_affinity_hse06_eV": 4.22, "gap_at_face_eV": 0.51, "tensile_surface_stress_averaged_over_directions_N_per_m": 0.2, "outer_atoms_move_out_from_slab_middle_A": {"S": 0.01}}, "ground_state": {"method": "r²SCAN+rVV10", "program": "dft", "energy_above_hull_meV_per_atom": 83, "magnetic_order": "none"}, "notes_on_the_results": {"notes": ["The remaining notes are on the crystal's structure and ground state.", "The crystal's relaxation moved far from the starting structure.", "The crystal lies 83 meV per atom above another structure of this formula, one from the Materials Project in space group Fd-3m.", "At its size, the gap in r²SCAN+rVV10 is typically 20 to 40% too narrow, by our tests, and can be under half the real one."]}, "run_times": {"this_property": ["The learned potential PET-OMat, first guess at the structure, which DFT may not use (14 atoms): 15 s on 4 vCPUs (AMD EPYC).", "The learned potential PET-OMat, screening and relaxations of candidate slabs (at most 128 atoms, 15 faces): 10 min on 16 vCPUs (AMD EPYC).", "r²SCAN+rVV10 relaxation in a fixed cell, 2 runs (36 k-points, cell with vacuum): 5 s (14 atoms, 5 steps) and 9 s (28 atoms, 2 steps) on 16 vCPUs (AMD EPYC).", "r²SCAN+rVV10 single point, 3 runs (14 atoms): from 10 s (25 k-points, cell with vacuum) to 29 s (64 k-points, cell with vacuum) on 4 vCPUs (Intel Xeon), summing to 67 s.", "r²SCAN+rVV10 single point (28 atoms, 64 k-points, cell with vacuum): 6 s on 16 vCPUs (AMD EPYC).", "r²SCAN+rVV10 single point with band energies (28 atoms, 64 k-points, bands at 16 k-points, cell with vacuum): 24 s on 16 vCPUs (Intel Xeon).", "r²SCAN+rVV10 single point with band energies, 2 runs (14 atoms, bands at 1 k-point): 11 s (98 k-points) and 13 s (144 k-points) on 4 vCPUs (Intel Xeon).", "HSE06 single point with band energies (14 atoms, 98 k-points, bands at 1 k-point): 47 s on 16 vCPUs (AMD EPYC).", "HSE06 single point (14 atoms, 25 k-points, cell with vacuum): 19 s on 16 vCPUs (Intel Xeon).", "Together these used 3.4 vCPU-hours."]}}